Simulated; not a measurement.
{"reaction": "[VO₂(OH)₂]⁻ + C₂H₄O₂ ⇌ [VO₂(C₂H₃O₂)(OH)]⁻ + H₂O", "what": "Exchange of hydroxide, oxide or water for C₂H₄O₂, to give V(V) with 1 × acetate, at a net charge of −1", "ligand": {"name": "acetate", "as_a_neutral_molecule": "C₂H₄O₂", "SMILES_without_its_movable_protons,_and_with_its_donors_numbered": "[O-:1]C(C)=[O:2]"}, "about": "An equilibrium in water at 25 °C and infinite dilution, of the sort that decides what wet etches, cleans and polishes dissolve and keep in solution. A complex here has one central atom, and is given in its lowest form found, with whatever number of bound waters that has. Ions and ligands are crossed to fill series, so many of these species would really precipitate, polymerise or react further, or form too slowly to be seen, and none of that is considered.", "series": ["Exchange of hydroxide, oxide or water for C₂H₄O₂, to give M(V) with 1 × acetate, at a net charge of −1", "Exchange of hydroxide, oxide or water for L, with a charge of 0, to give V(V) with 1 × L, at a net charge of −1", "Exchange of hydroxide, oxide or water for C₂H₄O₂, to give V(V) with n × acetate, at a net charge of −1", "Exchange of hydroxide, oxide or water for C₂H₄O₂, to give V(V) with 1 × acetate, at a net charge of q"], "method": {"solvent": "There are two models of the water, both inside a continuum. The fuller one gives each solute 12 explicit outer waters, beyond any that are bound to its centre. The other has no outer waters. The continuum has no hydrogen bonds, and hydrates small or highly charged ions too weakly, so without outer waters a reaction that neutralises charge is often too favourable by many powers of ten.", "structures": "The learned potential OrbMol-v2, with a cheap continuum and corrections from DFT, searched the number of bound waters, the donors, the protons' places, the shape and the conformation. The lowest forms were then relaxed in B3LYP-D4 by PySCF, in C-PCM water with SMD's radii, with def2-SVP on H to F, def2-TZVP on heavier atoms (less the main groups' f functions), and diffuse functions on N, chalcogens and halogens. They were ranked by their free energy in ωB97M-V, the main method, less 8 kJ/mol for each bound water, which is our estimate of its gain from outer waters. The lowest was given outer waters, as were any close second and any likely form with one or two more bound waters, which may last only among outer ones. The lowest of those was then taken, by that method and the potential's vibrations, or by DFT's own where those were in doubt. It's used in every method. The model with no outer waters uses the form from which that cluster was begun, which needn't be its own lowest. Except under its clusters, a species is described below as it is with no outer waters.", "outer_waters": "The learned potential searched about 250 arrangements of the outer waters on that form, and B3LYP-D4 relaxed the whole of the likeliest cluster in which the solute keeps its protons and ligands. Its vibrations are from one-sided differences of DFT's forces, less the potential's estimate of their anharmonic error. A solute X has the chemical potential of X(H₂O)₁₂, less that of (H₂O)₁₂ at a twelfth of the liquid's concentration. One minimum so stands for the liquid's many arrangements. Bound waters may come off as it relaxes, which leaves more than 12 outer ones, and those further ones are subtracted at water's own chemical potential. The solute's conformation isn't searched again among the waters, so it may keep an inner hydrogen bond that they would really open. A free ligand, or an ion with only water's ligands, usually has the mean of two or three independent searches. Any CCSD(T) value with outer waters is ωB97M-V's, plus what CCSD(T) changes in the reaction without them, in which each proton is for this counted as H₃O⁺ less H₂O. There is none if a species has another form among the waters.", "free_energies": "All methods share the terms for nuclear motion: a rigid rotor with B3LYP-D4's unscaled harmonic vibrations, from differences of its forces, with Grimme's free-rotor entropy for modes under about 100 cm⁻¹. Small imaginary wavenumbers, which waters' nearly free turns often give, count as real. The terms include the spin's multiplicity and the symmetry number, which for a complex and its clusters is that of its donors on the nearest ideal polyhedron, halved if it's chiral and its ligand isn't. A linear complex has the whole molecule's, if that is larger. Other forms, conformers and orbital degeneracy aren't counted. Solutes are at 1 mol/L, and water is the pure liquid.", "stand_ins": "So it searched again, with a closed-shell element standing in for the centre, for the forms and outer waters of [VO₂(OH)₂]⁻, and for the forms and outer waters of [VO₂(C₂H₃O₂)(OH)]⁻. DFT relaxed both results with the real element, and the second was taken if it was clearly lower or a new form.", "energies": "Final energies are single points by PySCF, in the def2-TZVPD basis with density fitting, in SMD's continuum of water at 25 °C, with SMD18's radii for Br and I and at least 2 Å for each metal. Elements past Kr have def2's scalar-relativistic core potentials, and there is no other relativity, no spin–orbit coupling and no counterpoise correction. The second continuum is C-PCM, with 1.2 times the van der Waals radii (1.32 Å for H, and at least 2.4 Å for metals) and no surface tensions. The values in a vacuum are on the same structures. There most ions with two or more negative charges don't bind their last electrons, which only the basis holds in. CCSD(T) is a composite estimate of its basis limit in a vacuum, with ωB97M-V's solvation energy added: Hartree–Fock in quadruple zeta, MP2's correlation extrapolated from triple and quadruple zeta (both by PySCF), and Psi4's DLPNO-CCSD(T) less its local MP2 in triple zeta, with its normal cut-offs, but for a tight one on pairs and looser ones on triples. The bases are jun-cc-pV(n+d)Z for H, B to F and Al to Cl, cc-pwCVnZ for the d block, and aug-cc-pwCVnZ less its highest diffuse shell for the heavier p block, with core potentials from Cu on. The d block's outer cores and the heavier p block's d shells are correlated, and other cores are frozen. On 14 small reactions of ours, the local approximation was 0.014 eV (0.6% of their mean size) from canonical CCSD(T) on average, and at most 0.04 eV (3%), and bound every complex a little too weakly. The local approximation can err more for a metal's oxo ions than for other species. On seven such reactions it was within 0.04 eV of canonical CCSD(T) for four, and off by 1.0, 2.2 and 2.3 powers of ten for the rest, the last being for HMnO₄'s pKa with no outer waters, which it puts at −2.0 against the canonical −4.3 (about 50% off).", "water": "With outer waters, a water molecule's chemical potential is the step from (H₂O)₁₂ to (H₂O)₁₃, by the means of about 16 searches of each. Without them, it's that of one molecule in the continuum, at 55.34 mol/L.", "properties": "Charges, spins and Wiberg's bond orders are of ωB97M-V's orbitals in SMD, in intrinsic atomic orbitals that are built on the free atoms' Hartree–Fock orbitals. The frontier levels are that calculation's too, where the lowest empty one is often a diffuse state, and the dipole is about the centre of mass.", "tests": "Of 464 species that were searched again with twice the starts, 13 came out over 14 kJ/mol lower with outer waters, which is 2.5 powers of ten in a constant, and 13 as much higher. The largest fall was 25 kJ/mol. Of 925 searches of outer waters on ions that had several, 1 ended over 25 kJ/mol above their middle one, or the lower of two. Such a stray is left out, but wouldn't be noticed in a complex with a ligand, which nearly always has only one. In 189 reactions with no outer waters, ωB97M-V/def2-QZVPPD was 2.9 kJ/mol from the main method on average (4.2% of their free energies' mean size). In 189 reactions with no outer waters, ωB97M-V by Psi4 was 0.9 kJ/mol from the main method on average (1.3% of their free energies' mean size).", "runs": "The runs below include those on rival forms, whose warnings needn't apply to the forms that are used."}, "doubts": ["Some of these results are doubtful; see the notes after them."], "results": [{"model": "with 12 outer waters", "equation": "[VO₂(OH)₂]⁻ + C₂H₄O₂ ⇌ [VO₂(C₂H₃O₂)(OH)]⁻ + H₂O", "known_error": "We found too few measured constants of this sort to check it. As a rough guide, this is the check of our binding constants. Against 553 binding constants that were measured, or follow from measured constants, ωB97M-V's values with 12 outer waters were 2.5 powers of ten off on average (50% of their mean size), with a mean error of +1.8.", "scatter": "Independent searches of one solute's outer waters scatter by about 6 kJ/mol, which here is a standard deviation of about 1.3 in the value.", "log₁₀ K of exchange": {"ωB97M-V": -0.5, "PBE0-D3(BJ)": -1.6, "r²SCAN-D4": -2.6}}, {"model": "with no outer waters", "equation": "[VO₂(OH)₂]⁻ + C₂H₄O₂ ⇌ [VO₂(C₂H₃O₂)(OH)]⁻ + H₂O", "known_error": "We found too few measured constants of this sort to check it. As a rough guide, this is the check of our binding constants. Against 553 binding constants that were measured, or follow from measured constants, ωB97M-V's values with no outer waters were 9.3 powers of ten off on average (185% of their mean size), with a mean error of +9.3.", "log₁₀ K of exchange": {"ωB97M-V": 0.0, "PBE0-D3(BJ)": -0.1, "r²SCAN-D4": -0.2, "LC-ωPBE-D3(BJ)": 0.2}, "in_another_continuum": {"ωB97M-V in C-PCM": 0.6}}], "free_energy's_parts_kJ_per_mol": {"ωB97M-V energy in a vacuum": -27.4, "ωB97M-V SMD solvation": 15.2, "B3LYP-D4 nuclear motion, with spin and symmetry": 12.4, "total with no outer waters": 0.2, "ωB97M-V change to the model with outer waters": 2.7, "total with 12 outer waters": 2.9}, "species": [{"species": "[VO₂(OH)₂]⁻", "spin": "singlet", "coordination_number": 4, "shape": "tetrahedral", "bonds_to_the_centre": [{"donor": "O", "B3LYP-D4_lengths_Å": [1.628, 1.633], "ωB97M-V_bond_orders": [1.69, 1.68]}, {"donor": "OH", "B3LYP-D4_lengths_Å": [1.829, 1.829], "ωB97M-V_bond_orders": [0.76, 0.76]}], "ωB97M-V_charges_e": {"V": 1.43, "OH, on average": -0.47, "O, on average": -0.75}, "most_positive_proton": {"on": "O", "ωB97M-V_charge_e": 0.404, "B3LYP-D4_bond_length_Å": 0.971}, "ωB97M-V_levels_eV": {"highest filled": -10.254, "lowest empty": 0.835}, "ωB97M-V_dipole_D": 5.62, "ωB97M-V_SMD_solvation_energy_kJ_per_mol": -290.9, "CCSD_T1_diagnostic": 0.0321, "B3LYP-D4_zero_point_energy_kJ_per_mol": 84.0, "symmetry_number": 2, "searched": {"relaxations by the learned potential": 528, "constitutions ranked by DFT": 24, "forms that DFT began to relax": 11}, "its_clusters_with_outer_waters": [{"hydrogen_bonds_given_to_the_outer_waters": 2, "hydrogen_bonds_taken_from_them": 6, "ωB97M-V_charge_on_them_e": -0.19, "B3LYP-D4_bonds_to_the_centre_Å": {"O": [1.629, 1.656], "OH": [1.798, 1.811]}, "ωB97M-V_chemical_potential_less_that_with_no_outer_waters_kJ_per_mol": 3.6}, {"hydrogen_bonds_given_to_the_outer_waters": 2, "hydrogen_bonds_taken_from_them": 6, "ωB97M-V_charge_on_them_e": -0.18, "B3LYP-D4_bonds_to_the_centre_Å": {"O": [1.641, 1.649], "OH": [1.788, 1.813]}, "ωB97M-V_chemical_potential_less_that_with_no_outer_waters_kJ_per_mol": 5.6}, {"hydrogen_bonds_given_to_the_outer_waters": 2, "hydrogen_bonds_taken_from_them": 7, "ωB97M-V_charge_on_them_e": -0.22, "B3LYP-D4_bonds_to_the_centre_Å": {"O": [1.627, 1.655], "OH": [1.791, 1.824]}, "ωB97M-V_chemical_potential_less_that_with_no_outer_waters_kJ_per_mol": 5.6}]}, {"species": "C₂H₄O₂", "spin": "singlet", "the_ligands'_movable_protons_are_on": {"carboxyl O": 1}, "most_positive_proton": {"on": "O", "ωB97M-V_charge_e": 0.427, "B3LYP-D4_bond_length_Å": 0.976}, "ωB97M-V_most_negative_donor's_charge_e": -0.61, "ωB97M-V_levels_eV": {"highest filled": -10.77, "lowest empty": 0.988}, "ωB97M-V_dipole_D": 2.73, "ωB97M-V_SMD_solvation_energy_kJ_per_mol": -27.4, "CCSD_T1_diagnostic": 0.0145, "B3LYP-D4_zero_point_energy_kJ_per_mol": 159.4, "symmetry_number": 1, "searched": {"relaxations by the learned potential": 132, "constitutions ranked by DFT": 1, "forms that DFT began to relax": 3}, "its_clusters_with_outer_waters": [{"hydrogen_bonds_given_to_the_outer_waters": 1, "hydrogen_bonds_taken_from_them": 2, "ωB97M-V_charge_on_them_e": 0.03, "ωB97M-V_chemical_potential_less_that_with_no_outer_waters_kJ_per_mol": 9.3}, {"hydrogen_bonds_given_to_the_outer_waters": 1, "hydrogen_bonds_taken_from_them": 3, "ωB97M-V_charge_on_them_e": -0.03, "ωB97M-V_chemical_potential_less_that_with_no_outer_waters_kJ_per_mol": 13.1}, {"hydrogen_bonds_given_to_the_outer_waters": 1, "hydrogen_bonds_taken_from_them": 2, "ωB97M-V_charge_on_them_e": 0.03, "ωB97M-V_chemical_potential_less_that_with_no_outer_waters_kJ_per_mol": 9.5}]}, {"species": "[VO₂(C₂H₃O₂)(OH)]⁻", "spin": "singlet", "coordination_number": 4, "shape": "tetrahedral", "bonds_to_the_centre": [{"donor": "carboxyl O of C₂H₃O₂", "B3LYP-D4_lengths_Å": [1.888], "ωB97M-V_bond_orders": [0.55]}, {"donor": "O", "B3LYP-D4_lengths_Å": [1.619, 1.623], "ωB97M-V_bond_orders": [1.75, 1.73]}, {"donor": "OH", "B3LYP-D4_lengths_Å": [1.811], "ωB97M-V_bond_orders": [0.82]}], "ωB97M-V_charges_e": {"V": 1.42, "C₂H₃O₂": -0.59, "O, on average": -0.7, "OH": -0.43}, "most_positive_proton": {"on": "O", "ωB97M-V_charge_e": 0.411, "B3LYP-D4_bond_length_Å": 0.972}, "ωB97M-V_levels_eV": {"highest filled": -10.406, "lowest empty": 0.532}, "ωB97M-V_dipole_D": 8.33, "ωB97M-V_SMD_solvation_energy_kJ_per_mol": -272.3, "CCSD_T1_diagnostic": 0.0291, "B3LYP-D4_zero_point_energy_kJ_per_mol": 182.8, "symmetry_number": 1, "searched": {"relaxations by the learned potential": 352, "constitutions ranked by DFT": 38, "forms that DFT began to relax": 18}, "other_forms": [{"form": "[VO₂(C₂H₃O₂)(OH)]⁻", "spin": "singlet", "shape": "trigonal bipyramidal", "donors": {"carboxyl O of C₂H₃O₂": 2, "O": 2, "OH": 1}, "free_energy_above_it_with_no_outer_waters_kJ_per_mol": {"ωB97M-V": 6.0, "PBE0-D3(BJ)": 8.5, "r²SCAN-D4": 1.6, "LC-ωPBE-D3(BJ)": 8.0}}], "B3LYP-D4_harmonic_wavenumbers_cm⁻¹": "26 60 75 84 164 231 237 252 316 332 380 571 603 645 664 700 947 948 983 1020 1046 1287 1370 1410 1422 1666 3047 3128 3170 3771", "B3LYP-D4_atoms_Å": "V 0.000 0.000 0.000; O 1.159 -1.438 -0.393; C 1.404 -2.090 -1.511; C 2.410 -3.200 -1.362; O 0.857 -1.809 -2.576; H 3.359 -2.784 -0.990; H 2.574 -3.710 -2.319; H 2.051 -3.919 -0.609; O -1.514 -0.423 -0.391; O 0.456 1.299 -0.860; O 0.161 0.366 1.766; H -0.477 -0.049 2.371", "forms_compared_with_outer_waters": {"about": "Each is from its own search, and as DFT left it. Their free energies are by ωB97M-V and the learned potential's vibrations, and are unsure by about 10 kJ/mol. ", "forms": [{"form": "[VO₂(C₂H₃O₂)(OH)]⁻", "spin": "singlet", "shape": "tetrahedral", "donors": {"carboxyl O of C₂H₃O₂": 1, "O": 2, "OH": 1}, "free_energy_kJ_per_mol": 0}, {"form": "[VO₂(C₂H₃O₂)(OH)]⁻", "spin": "singlet", "shape": "trigonal bipyramidal", "donors": {"carboxyl O of C₂H₃O₂": 2, "O": 2, "OH": 1}, "free_energy_kJ_per_mol": 12}]}, "its_clusters_with_outer_waters": [{"hydrogen_bonds_given_to_the_outer_waters": 1, "hydrogen_bonds_taken_from_them": 7, "ωB97M-V_charge_on_them_e": -0.21, "B3LYP-D4_bonds_to_the_centre_Å": {"carboxyl O of C₂H₃O₂": [1.906], "O": [1.612, 1.646], "OH": [1.775]}, "ωB97M-V_chemical_potential_less_that_with_no_outer_waters_kJ_per_mol": 9.2}], "the_first_cluster's_B3LYP-D4_atoms_Å": "V 0.000 0.000 0.000; O 0.958 -0.967 -1.334; C 1.052 -0.705 -2.626; C 1.925 -1.654 -3.395; O 0.463 0.245 -3.139; H 2.965 -1.539 -3.050; H 1.866 -1.448 -4.470; H 1.623 -2.691 -3.184; O -1.585 0.097 -0.432; O 0.633 1.479 0.109; O 0.196 -0.856 1.543; H -0.536 -1.483 1.875; O 5.332 -1.749 -1.285; H 5.616 -2.471 -1.865; H 4.497 -2.079 -0.869; O -1.240 -4.707 0.989; H -0.999 -4.341 0.097; H -2.021 -5.259 0.834; O 2.659 -1.656 2.455; H 1.755 -1.336 2.223; H 2.520 -2.335 3.132; O -3.600 1.480 -4.125; H -4.505 1.146 -4.034; H -3.340 1.771 -3.214; O -2.708 2.265 -1.666; H -2.315 1.494 -1.191; H -3.394 2.605 -1.072; O -1.858 -0.581 -4.556; H -1.013 -0.236 -4.204; H -2.499 0.168 -4.452; O -1.556 -1.458 -7.151; H -1.659 -1.107 -6.233; H -1.315 -0.685 -7.683; O -0.532 -3.625 -1.400; H -1.273 -3.057 -1.736; H 0.181 -2.987 -1.233; O -2.520 -1.921 -2.194; H -2.267 -1.215 -1.565; H -2.313 -1.533 -3.075; O -1.706 -2.417 2.403; H -1.597 -3.272 1.914; H -2.493 -1.983 1.998; O 2.991 -2.627 -0.134; H 2.945 -2.354 0.811; H 2.281 -2.110 -0.562; O -3.668 -0.923 1.127; H -2.990 -0.522 0.539; H -4.239 -1.433 0.531"}], "notes_on_the_results": {"doubts": ["[VO₂(OH)₂]⁻: CCSD's T1 diagnostic is large, at 0.032, so CCSD(T) is less sure than usual."]}, "run_times": ["a search by a learned potential (OrbMol-v2, with a cheap continuum), with single points by B3LYP-D4 in C-PCM water in PySCF, 3 runs (3 to 13 atoms): 18 to 84 s each on 8 vCPUs (AMD EPYC).", "relaxation of the likeliest forms by B3LYP-D4 in C-PCM water, in PySCF, 5 runs (3 to 10 atoms): 17 to 117 s each on 4 vCPUs (AMD EPYC, Intel Xeon).", "a search by a learned potential (OrbMol-v2, with a cheap continuum), with single points and forces by B3LYP-D4 in C-PCM water in PySCF, 2 runs (16 to 21 atoms): 152 to 561 s each on 8 vCPUs (AMD EPYC).", "a search by a learned potential (OrbMol-v2, with a cheap continuum and a closed-shell stand-in for the centre), with single points by B3LYP-D4 in C-PCM water in PySCF (13 atoms): 62 s on 8 vCPUs (AMD EPYC).", "a search by a learned potential (OrbMol-v2, with a cheap continuum and a closed-shell stand-in for the centre), with single points and forces by B3LYP-D4 in C-PCM water in PySCF, 2 runs (16 to 21 atoms): 234 to 553 s each on 8 vCPUs (AMD EPYC, Intel Xeon).", "vibrations by B3LYP-D4 in C-PCM water, in PySCF, 5 runs (3 to 12 atoms): 5 to 404 s each on 4 vCPUs (AMD EPYC, Intel Xeon).", "def2-TZVPD single points in PySCF, in four functionals in SMD water, and in ωB97M-V also in C-PCM and a vacuum, 8 runs (3 to 12 atoms): 11 to 372 s each on 4 vCPUs (AMD EPYC, Intel Xeon).", "a search for forms with more bound waters by a learned potential (OrbMol-v2, with a cheap continuum), with single points by B3LYP-D4 in C-PCM water in PySCF, 2 runs (13 to 18 atoms): 42 to 91 s each on 8 vCPUs (AMD EPYC, Intel Xeon).", "a search of outer waters by a learned potential (OrbMol-v2, with a cheap continuum), 8 runs (43 to 48 atoms): 366 to 831 s each on 32 vCPUs (AMD EPYC, Intel Xeon).", "relaxation with outer waters by B3LYP-D4 in C-PCM water, in PySCF, 13 runs (43 to 48 atoms): 288 to 1,073 s each on 16 vCPUs (AMD EPYC, Intel Xeon).", "a search of outer waters by a learned potential (OrbMol-v2, with a cheap continuum), with a closed-shell stand-in for the centre, 5 runs (43 to 48 atoms): 455 to 1,239 s each on 32 vCPUs (AMD EPYC, Intel Xeon).", "vibrations with outer waters by B3LYP-D4 in C-PCM water, in PySCF, 8 runs (43 to 48 atoms): 1,165 to 2,607 s each on 32 vCPUs (AMD EPYC, Intel Xeon).", "def2-TZVPD single points in PySCF, in three functionals in SMD water, 5 runs (43 to 48 atoms): 637 to 1,210 s each on 16 vCPUs (AMD EPYC).", "def2-TZVPD single points in PySCF, in three functionals in SMD water, 3 runs (44 atoms): 1,020 to 1,484 s each on 8 vCPUs (AMD EPYC, Intel Xeon).", "relaxation of the likeliest forms by B3LYP-D4 in C-PCM water, in PySCF, 2 runs (15 to 18 atoms): 359 to 396 s each on 8 vCPUs (AMD EPYC, Intel Xeon)."]}